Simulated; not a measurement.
{"formula": "C15H11IO2S", "space_group": "P-1", "property": "electric field gradients and quadrupole couplings", "method": {"name": "r²SCAN+rVV10", "program": "dft", "known_error": "In our tests on 74 crystals, 83 quadrupole couplings of various elements lay typically 10% from the measured ones, and within 25% four times in five, though small ones can be far off."}, "notes": ["The gradients are for atoms at rest. Vzz is the tensor's principal value of largest size. A coupling is the size of eQVzz/h, for the isotope's tabulated quadrupole moment Q (Stone, IAEA, INDC(NDS)-0833, 2021). A site's number counts its element's sites in the structure's order.", "Spin–orbit coupling is left out, which can move the gradients at and beside I. In our tests it moved some heavy elements' by next to nothing, and Bi's in Bi₂Se₃ by over half.", "Our tests had no ²H. Where water or a CH₃, NH₃ or NH₄ group turns, a measured coupling is an average, and can be far smaller.", "The remaining notes are on the crystal's structure and ground state.", "In a crystal of molecules, the gap in r²SCAN+rVV10 was typically 35 to 45% narrower than by G₀W₀ in our tests."], "caution": "Some of these results are doubtful; see the notes after them.", "structure": {"cell": {"a": 7.71, "b": 8.233, "c": 11.096, "alpha": 93.54, "beta": 92.92, "gamma": 110.6}, "sites": [["C", "2i", 0.02, 0.2062, 0.376], ["C", "2i", 0.0078, 0.7743, 0.8392], ["C", "2i", 0.0019, 0.6949, 0.1888], ["C", "2i", 0.0808, 0.294, 0.2743], ["C", "2i", 0.1304, 0.9507, 0.6362], ["C", "2i", 0.1604, 0.931, 0.8522], ["C", "2i", 0.2209, 0.0192, 0.7491], ["C", "2i", 0.2527, 0.0038, 0.9702], ["C", "2i", 0.2673, 0.935, 0.0785], ["C", "2i", 0.3726, 0.0783, 0.1646], ["C", "2i", 0.4255, 0.5892, 0.7283], ["C", "2i", 0.4173, 0.226, 0.0994], ["C", "2i", 0.4295, 0.0977, 0.2878], ["C", "2i", 0.471, 0.7349, 0.6613], ["C", "2i", 0.482, 0.6072, 0.8509], ["H", "2i", 0.0457, 0.2922, 0.0818], ["H", "2i", 0.049, 0.4374, 0.7834], ["H", "2i", 0.047, 0.7906, 0.2672], ["H", "2i", 0.0904, 0.2607, 0.4644], ["H", "2i", 0.1046, 0.282, 0.8686], ["H", "2i", 0.1998, 0.4142, 0.282], ["H", "2i", 0.1802, 0.0187, 0.557], ["H", "2i", 0.3417, 0.1385, 0.7585], ["H", "2i", 0.35, 0.4608, 0.6841], ["H", "2i", 0.3977, -0.013, 0.3413], ["H", "2i", 0.4527, 0.4942, 0.9022], ["O", "2i", 0.3424, 0.6935, 0.1927], ["O", "2i", 0.3431, 0.1813, 0.9824], ["S", "2i", 0.1992, 0.7118, 0.1034], ["I", "2i", 0.3927, 0.6989, 0.4746]], "relaxed_in": "r²SCAN+rVV10", "starting_structure": "a measured one from the Crystallography Open Database"}, "values": {"sites": {"C1": {"Vzz_1e21_V_per_m2": 3.21, "asymmetry": 0.14}, "C2": {"Vzz_1e21_V_per_m2": 2.72, "asymmetry": 0.32}, "C3": {"Vzz_1e21_V_per_m2": 2.07, "asymmetry": 0.16}, "C4": {"Vzz_1e21_V_per_m2": 3.23, "asymmetry": 0.08}, "C5": {"Vzz_1e21_V_per_m2": 3.04, "asymmetry": 0.11}, "C6": {"Vzz_1e21_V_per_m2": 2.03, "asymmetry": 0.83}, "C7": {"Vzz_1e21_V_per_m2": 3.08, "asymmetry": 0.24}, "C8": {"Vzz_1e21_V_per_m2": -3.44, "asymmetry": 0.58}, "C9": {"Vzz_1e21_V_per_m2": 1.06, "asymmetry": 0.57}, "C10": {"Vzz_1e21_V_per_m2": 1.87, "asymmetry": 0.7}, "C11": {"Vzz_1e21_V_per_m2": 2.36, "asymmetry": 0.18}, "C12": {"Vzz_1e21_V_per_m2": -3.49, "asymmetry": 0.7}, "C13": {"Vzz_1e21_V_per_m2": 2.32, "asymmetry": 0.36}, "C14": {"Vzz_1e21_V_per_m2": -2.8, "asymmetry": 0.43}, "C15": {"Vzz_1e21_V_per_m2": 2.26, "asymmetry": 0.2}, "H1": {"Vzz_1e21_V_per_m2": 2.9, "asymmetry": 0.08, "isotope": "2H", "quadrupole_coupling_size_MHz": 0.201, "highest_NQR_line_MHz": 0.154}, "H2": {"Vzz_1e21_V_per_m2": 2.75, "asymmetry": 0.04, "isotope": "2H", "quadrupole_coupling_size_MHz": 0.19, "highest_NQR_line_MHz": 0.144}, "H3": {"Vzz_1e21_V_per_m2": 2.78, "asymmetry": 0.03, "isotope": "2H", "quadrupole_coupling_size_MHz": 0.192, "highest_NQR_line_MHz": 0.146}, "H4": {"Vzz_1e21_V_per_m2": 2.88, "asymmetry": 0.05, "isotope": "2H", "quadrupole_coupling_size_MHz": 0.199, "highest_NQR_line_MHz": 0.152}, "H5": {"Vzz_1e21_V_per_m2": 2.77, "asymmetry": 0.04, "isotope": "2H", "quadrupole_coupling_size_MHz": 0.192, "highest_NQR_line_MHz": 0.146}, "H6": {"Vzz_1e21_V_per_m2": 2.82, "asymmetry": 0.05, "isotope": "2H", "quadrupole_coupling_size_MHz": 0.195, "highest_NQR_line_MHz": 0.149}, "H7": {"Vzz_1e21_V_per_m2": 2.86, "asymmetry": 0.06, "isotope": "2H", "quadrupole_coupling_size_MHz": 0.198, "highest_NQR_line_MHz": 0.151}, "H8": {"Vzz_1e21_V_per_m2": 2.75, "asymmetry": 0.06, "isotope": "2H", "quadrupole_coupling_size_MHz": 0.19, "highest_NQR_line_MHz": 0.145}, "H9": {"Vzz_1e21_V_per_m2": 2.9, "asymmetry": 0.08, "isotope": "2H", "quadrupole_coupling_size_MHz": 0.2, "highest_NQR_line_MHz": 0.154}, "H10": {"Vzz_1e21_V_per_m2": 2.86, "asymmetry": 0.07, "isotope": "2H", "quadrupole_coupling_size_MHz": 0.198, "highest_NQR_line_MHz": 0.152}, "H11": {"Vzz_1e21_V_per_m2": 2.91, "asymmetry": 0.08, "isotope": "2H", "quadrupole_coupling_size_MHz": 0.201, "highest_NQR_line_MHz": 0.155}, "O1": {"Vzz_1e21_V_per_m2": 16.6, "asymmetry": 0.25, "isotope": "17O", "quadrupole_coupling_size_MHz": 10.2, "highest_NQR_line_MHz": 3.04}, "O2": {"Vzz_1e21_V_per_m2": 14.5, "asymmetry": 0.35, "isotope": "17O", "quadrupole_coupling_size_MHz": 8.95, "highest_NQR_line_MHz": 2.62}, "S": {"Vzz_1e21_V_per_m2": -19.6, "asymmetry": 0.21, "isotope": "33S", "quadrupole_coupling_size_MHz": 32.9, "highest_NQR_line_MHz": 16.6}, "I": {"Vzz_1e21_V_per_m2": 108, "asymmetry": 0.07, "Vzz_axis": "towards a neighbouring C", "isotope": "127I", "quadrupole_coupling_size_MHz": 1804, "highest_NQR_line_MHz": 541}}}, "ground_state": {"method": "r²SCAN+rVV10", "program": "dft", "energy_above_hull_meV_per_atom": 240, "magnetic_order": "none"}, "notes_on_the_results": {"notes": ["By Löwdin's projections, I's p orbital along the axis of Vzz holds 1.08 electrons, and the two across it 1.94 each on average. These counts move charge from anions to cations, so they compare only between sites with like neighbours, and to about 0.03 electron. In our tests such counts followed large changes of a gradient, but not always those of about 10%.", "Where the asymmetry is near 1, Vzz's sign and axis say little."]}, "run_times": {"this_property": ["r²SCAN+rVV10 single point with electric field gradients (60 atoms, 60 k-points): 32 s on 16 vCPUs (Intel Xeon).", "r²SCAN+rVV10 single point (60 atoms, 60 k-points): 71 s on 16 vCPUs (Intel Xeon).", "Together these used 27 vCPU-minutes."]}}